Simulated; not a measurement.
{"formula": "Sr2PtO4", "space_group": "Pbam", "property": "Bader charges", "method": {"name": "r²SCAN, with Bader's analysis of the density", "program": "our DFT code", "known_error": "In our tests on over 100 crystals, our DFT code's and VASP's mean charges of an element differed by 0.01 e in the median, and by about 0.3 e at most, in perchlorates, where our DFT code's match a calculation with all the electrons."}, "notes": ["Sites are numbered by element in the order of the structure's list, and are given only where an element's atoms differ by 0.05 e or more.", "A Bader charge is not an oxidation state: in a salt it's usually smaller, and in an alloy it also counts how the atoms share the space.", "Our own script averages the atoms' charges, and gives any maximum of the density on a bond between two like atoms of a non-metal or metalloid to those atoms.", "The values leave out spin–orbit coupling.", "The remaining notes are on the crystal's structure and ground state.", "In our tests on compounds of Rh, Ir, Pd, Pt or Au with oxygen or a halogen, the gap in r²SCAN was typically 30 to 50% narrower than HSE06's, which may itself be too wide."], "values": {"mean_charges_e": {"Sr": 1.57, "Pt": 1.48, "O": -1.16}, "charges_of_unlike_sites_e": {"O1": -1.06, "O2": -1.26}, "mean_basin_volumes_Å3": {"Sr": 16.5, "Pt": 14.1, "O": 13.2}}, "structure": {"cell": {"a": 6.072, "b": 9.904, "c": 3.323}, "sites": [["Sr", "4g", 0.0761, 0.3193, 0], ["Pt", "2b", 0, 0, 0.5], ["O", "4g", 0.1957, 0.0498, 0], ["O", "4h", 0.1312, 0.8106, 0.5]], "relaxed_in": "r²SCAN", "starting_structure": "a calculated one from the Open Quantum Materials Database"}, "ground_state": {"method": "r²SCAN", "program": "our DFT code", "energy_above_hull_meV_per_atom": 59, "magnetic_order": "none"}, "run_times": {"this_property": ["Our DFT code, r²SCAN single point with Bader charges (14 atoms, 192 k-points): 19 s on 4 vCPUs (AMD EPYC)."]}}